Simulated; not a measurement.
{"formula": "KGeVTe3", "space_group": "P2_1/m", "property": "electric field gradients and quadrupole couplings", "method": {"name": "r²SCAN+rVV10", "program": "dft", "known_error": "In our tests on 74 crystals, none a known magnet or with a U, 83 quadrupole couplings lay typically 10% from the measured ones, but small ones can be far off, and in four salts with nearly degenerate d orbitals Fe's Mössbauer splittings were mostly 1.6 to 3 times too large."}, "notes": ["The gradients are for atoms at rest. Vzz is the tensor's principal value of largest size. A coupling is the size of eQVzz/h, for the isotope's tabulated quadrupole moment Q (Stone, IAEA, INDC(NDS)-0833, 2021). A site's number counts its element's sites in the structure's order.", "Spin–orbit coupling is left out, which can move the gradients at and beside Te. In our tests it moved some heavy elements' by next to nothing, and Bi's in Bi₂Se₃ by over half.", "The gradients are those of the magnetic state, whose order, uneven filling of the orbitals or slight distortion can give a site a gradient or an asymmetry that the structure's symmetry forbids. Where it makes a site's atoms differ, the largest is given. An NQR line leaves out the hyperfine field of that order, which would split it.", "The remaining notes are on the crystal's structure and ground state.", "r²SCAN+rVV10 can choose the wrong magnetic order, or give one to a crystal that really has none."], "caution": "The crystal's structure or ground state is in some doubt; see the notes after the results.", "values": {"sites": {"K": {"Vzz_1e21_V_per_m2": -1.08, "asymmetry": 0.16, "isotope": "39K", "quadrupole_coupling_size_MHz": 1.57, "highest_NQR_line_MHz": 0.791}, "Ge": {"Vzz_1e21_V_per_m2": -7.28, "asymmetry": 0.14, "isotope": "73Ge", "quadrupole_coupling_size_MHz": 34.5, "highest_NQR_line_MHz": 5.74}, "V": {"Vzz_1e21_V_per_m2": 3.0, "asymmetry": 0.56, "Vzz_axis": "at 22° to its shortest bond (to Te)", "isotope": "51V", "quadrupole_coupling_size_MHz": 3.78, "highest_NQR_line_MHz": 0.783}, "Te1": {"Vzz_1e21_V_per_m2": -10.3, "asymmetry": 0.45}, "Te2": {"Vzz_1e21_V_per_m2": 30.3, "asymmetry": 0.14}, "Te3": {"Vzz_1e21_V_per_m2": -17.5, "asymmetry": 0.79}}}, "structure": {"cell": {"a": 8.862, "b": 4.054, "c": 11.078, "beta": 113.97}, "sites": [["K", "2e", 0.0668, 0.25, 0.2782], ["Ge", "2e", 0.4303, 0.25, 0.5483], ["V", "2e", 0.5239, 0.25, 0.1328], ["Te", "2e", 0.2789, 0.25, 0.8942], ["Te", "2e", 0.6486, 0.25, 0.7958], ["Te", "2e", 0.7583, 0.25, 0.411]], "relaxed_in": "r²SCAN+rVV10", "starting_structure": "a calculated one from the Alexandria database"}, "ground_state": {"method": "r²SCAN+rVV10", "program": "dft", "energy_above_hull_meV_per_atom": 48, "magnetic_order": "ferromagnetic"}, "notes_on_the_results": {"notes": ["By Löwdin's projections, V's d orbitals hold 3.79 electrons, and dxy + dx²−y² − (dxz + dyz)/2 − dz² is +0.17, with z along the axis of Vzz. These counts move charge from anions to cations, so they compare only between sites with like neighbours, and to about 0.03 electron. A positive imbalance makes Vzz more positive, but uneven p orbitals, which aren't counted, often outweigh it.", "The remaining notes are on the crystal's structure and ground state.", "Calculated moments can open a gap as narrow as this crystal's in one that is really a metal, as r²SCAN's do in TaSe₂, though a real gap may also be wider."]}, "run_times": {"this_property": ["r²SCAN+rVV10 single point with electric field gradients (12 atoms, 120 k-points, spin-polarised): 26 s on 16 vCPUs (Intel Xeon).", "r²SCAN+rVV10 single point (12 atoms, 120 k-points, spin-polarised): 63 s on 16 vCPUs (Intel Xeon).", "Together these used 24 vCPU-minutes."]}}